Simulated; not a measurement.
{"title": "Selective deposition: a molecule's loss from a full layer of Hthd [2,2,6,6-tetramethyl-3,5-heptanedione (enol)] on bare Cu(111), by H₂ [hydrogen]", "notation": "A star marks what is bound to the surface. Where an atom or a bond is called the face's, it may be the layer's.", "scope": "Only a few sorts of loss were searched, and “the by-product” is whatever leaves the layer. The co-reactant has to react within the layer. Any that splits elsewhere on the metal and diffuses in is left out. No other isomer of what leaves was searched.", "series": [{"series": "Selective deposition: a molecule's loss from a layer of Hthd [2,2,6,6-tetramethyl-3,5-heptanedione (enol)] on each surface, by H₂ [hydrogen]", "what_changes": "the surface"}, {"series": "Selective deposition: a molecule's loss from a layer of each inhibitor on bare Cu(111), by H₂ [hydrogen]", "what_changes": "the inhibitor"}, {"series": "Selective deposition: a molecule's loss from a layer of Hthd [2,2,6,6-tetramethyl-3,5-heptanedione (enol)] on bare Cu(111), by each co-reactant", "what_changes": "the co-reactant"}], "method": {"slab": "The slab was cut from the bulk crystal, with 4 atomic layers. The lowest 2 are held at the bulk's places. Its pattern was then repeated in a wider cell. It carries a layer of C₁₁H₁₉O₂ from Hthd, held by O–Cu bonds (Hthd → C₁₁H₁₉O₂* + ½ H₂), with 2 in the cell, or 1.3 per nm². Learned potentials proposed that packing, and it's full by our own criterion. For each sort of loss up to three molecules were tried, from the half that the potential finds better held (or the nearest pairs, for a disulfide), and the easiest is given. A weaker one may go sooner, and the last ones later. For this record DFT relaxed all but the 54 held atoms of the slab's 172 (Cu₁₀₈C₂₂H₃₈O₄), in a periodic cell of 13.08 by 13.08 Å at 120° (1.48 nm²) that is 27.5 Å high.", "dft": "Plane-wave PAW DFT, with a cutoff of 540 eV (around which the plane waves fade out), a 2×2 mesh of k-points shifted from Γ by 0.5 and 0.5 of a step, Gaussian smearing of 0.2 eV and a dipole correction. Each gas is one molecule in a box, at the same cutoff. Structures were converged on r²SCAN+rVV10's own forces, to 0.03 eV/Å unless a doubt says otherwise, by our optimiser, in which a learned potential only chooses the next point. Each energy is then a single point with a search for lower electronic states, magnetic ones included. The values in optB88-vdW, rev-vdW-DF2 and RPBE are such single points on r²SCAN+rVV10's structures, and not those methods' own minima or saddles. RPBE has no dispersion term, so can put a state that dispersion binds, as it does a large adsorbed molecule, far too high.", "search_for_poses": "The bound state is the lowest unreacted one that the searches for reactions met, so only places near the reacting sites were tried.", "search_for_reactions": "The sorts of reaction were chosen by rule, from the molecule's groups and the face's sites. Each was searched with the potential PET-MAD (PET-MAD-S 1.6, learned from r²SCAN without spin), with D3(BJ) added, from many docked starts at a few sites of each kind, by climbing from half-made bonds and by driving them. DFT followed the likeliest paths of the likeliest sorts, going by their tops and by how firmly their products are held. A product is its own path's, and a lower one may lie at another site. A saddle has a negative curvature in DFT, and was followed down on both sides. No barrier was searched for between the gas, the bound state and a path's own start. A lower path, or another reaction altogether, may exist.", "warnings": "The optimiser's points go through the program's interface for dynamics, which can warn of a trajectory's energy whenever the search jumps to an unrelated structure. A real change of electronic state at a given structure shows against its single point, and is then listed as a doubt.", "states": "All of these are r²SCAN+rVV10's, unless a key names another method. An atom's number is its place in the cell, and a bonded neighbour is any atom within about 1.3 times the sum of the covalent radii, which at a saddle can be a mere contact. Energies count from the surface before the step, with any arriving gas far away. An imaginary wavenumber is from DFT's curvature along a direction that the optimiser's model gave, so its size is a lower limit. Where a molecule has no bound empty level, its LUMO is a state of its box. A d band's centre is taken from 10 eV below the Fermi level to 5 eV above. The dipole is the whole cell's, and is positive where its positive end is on top. Lists of vibrations hold the other atoms still, and so can give a smaller imaginary one. Positions are those of the molecule and the atoms that hold it, with the vacuum along +z."}, "known_errors": ["This method's transition states missed our check against measurements: r²SCAN+rVV10 put 18 of 19, mostly of small molecules on silicon and metals, lower against the gas than experiments do, and was off by 0.38 eV on average (76% of their mean size, or 3.7 decades in a rate at 250 °C), and rev-vdW-DF2 by 0.30 eV (59%). A second check judged r²SCAN+rVV10's mean errors by pass marks that we fixed beforehand. Its measurements are mostly of small molecules, and its desorptions mostly of weakly bound ones, near 200 K. The 55 free-energy barriers to desorption from metals were 22% off, mostly too high, which passes, but is no better than guessing one value for all (rev-vdW-DF2 was 30% off, mostly too low, and misses). Without Au and Ag r²SCAN+rVV10's error is 32%, which would miss. The 31 on bare oxides and graphite were 18% off, which passes (rev-vdW-DF2 was 29% off, and misses). The 20 prefactors of desorption were 1.5 decades off, mostly too high, which only just passes, but is no better than guessing one value for all. The 16 free-energy barriers to a first reaction on metals were 26% off, mostly too low, which misses (rev-vdW-DF2 was 26% off, mostly too low, and misses). The 14 free-energy barriers to a layer's decomposition on metals were 51% off, mostly too high, which misses, and is no better than guessing one value for all (rev-vdW-DF2 was 50% off, and misses). The worst was four times too high, in a perfect layer that left its fragments no free site, and 3 more layers gave no value. The 10 chances that a precursor reacts at a collision were 4.2 decades off, too high in 8, which misses, and is no better than guessing one value for all (rev-vdW-DF2 was 4.0 decades off, too high in 8, and misses). About half of those references are our estimates from the dose that saturates a face, whereas the calculation is for its best site. The 12 chances that H₂ or CH₄ reacts at a collision with a metal were 1.6 decades off, too high in 12, which passes (rev-vdW-DF2 was 1.0 decades off, too high in 10, and passes). The 43 full layers' densities were 27% off, which misses. On metals the outcome was right for 42 of 43 molecules that react on heating, and 18 of 27 that leave whole, which misses. Another 5 of its slowest cases hadn't ended. No rate was checked for a precursor of Mo, Ru or Hf, on a native oxide, or for any precursor on a layer.", "Outside the rates, energies are electronic ones, extrapolated to no smearing, with no zero-point, thermal or entropy terms and no spin–orbit coupling. They hold for this slab and coverage, and the slab's size wasn't varied for this case.", "The layer is one small, perfect patch, and its neighbours' rearranging adds noise to every energy. A molecule beside a gap, a step or an earlier loss may go much sooner. One that has made further bonds to the face or to its neighbours, which this layer leaves out, may go much later.", "These are calculated steps on ideal slabs, and no forecast of whether or where a film grows, even where the methods agree. A rule that we built on such steps called 22 of 50 published cases of selective deposition rightly (44%), where always saying “no selectivity” gets 25."], "binding": {"value": {"quantity": "adsorption energy, which is negative where it binds. With its sign turned it's the barrier to desorption, if none lies in the way of adsorption", "eV": {"r²SCAN+rVV10": -0.01, "optB88-vdW": 0.02, "rev-vdW-DF2": 0.04, "RPBE": 0.23}, "agreement": "The slab's 3 methods with dispersion lie on both sides of zero, and span 0.05 eV."}, "held_by": "no bond or hydrogen bond, going by distances", "shortest_distances_Å": {"its H to the face's Cu": 2.0}, "its_most_stretched_bond": "H–H, by 4%", "states": {"the surface alone": {"bonded_neighbours_Å": {"Cu83": "9 Cu at 2.47 to 2.54"}, "bader_charges_e": {"Cu83": -0.04}, "work_function_eV": 3.3, "d_band_centres_from_the_fermi_level_eV": {"Cu83": -2.66}, "dipole_e_Å": 1.37}, "the free molecule": {"bonded_neighbours_Å": {"H173": "H174 0.74", "H174": "H173 0.74"}, "bader_charges_e": {"H173": 0.0, "H174": 0.0}, "homo_lumo_gap_eV": {"r²SCAN+rVV10": 10.91}}, "the bound molecule": {"bonded_neighbours_Å": {"Cu83": "9 Cu at 2.51 to 2.56", "H173": "H174 0.77", "H174": "H173 0.77"}, "bader_charges_e": {"Cu83": 0.06, "H173": -0.01, "H174": -0.01, "sum over the atoms from the gas": -0.01}, "work_function_eV": 3.29, "dipole_e_Å": 1.38}}, "vibrations": {"method": "r²SCAN+rVV10, harmonic, with imaginary wavenumbers written as negative", "moving_atoms": "H2", "zero_point_energy_less_the_reactants_eV": 0.05, "wavenumbers_per_cm": [3930, 583, 268, 242, 201, 65]}, "positions_Å": "Cu83 -1.45 2.49 12.20; H173 -1.20 2.72 14.17; H174 -1.81 2.25 14.18"}, "reactions": [{"sort": "the group's replacement by the co-reactant", "equation": "C₁₁H₁₉O₂* + H₂ → Hthd + H*", "reacting_bonds": {"where_the_path's_search_began": "at a Cu atom bonded to nine Cu and one O, for the first molecule that was tried", "bonds_to_form": ["H174–O114"], "bonds_to_break": ["H173–H174"], "pairs_that_the_search_drew_together": ["H173–Cu82"], "bonds_free_to_break_or_stay": ["O114–Cu82", "O114–Cu99", "O117–Cu89", "O117–Cu93", "O117–Cu94"]}, "outcome": "One saddle was found on the path.", "values": [{"quantity": "barrier, from the bound molecule to the highest saddle", "eV": {"r²SCAN+rVV10": 0.45, "optB88-vdW": 0.38, "rev-vdW-DF2": 0.33, "RPBE": 0.15}, "agreement": "The slab's 3 methods with dispersion span 0.12 eV, or 27% of r²SCAN+rVV10's value."}, {"quantity": "energy of the highest saddle, from the reactants apart", "eV": {"r²SCAN+rVV10": 0.43, "optB88-vdW": 0.4, "rev-vdW-DF2": 0.37, "RPBE": 0.37}, "agreement": "The slab's 3 methods with dispersion agree on the sign, and span 0.06 eV, or 14% of r²SCAN+rVV10's value. RPBE, without dispersion, has the same sign as r²SCAN+rVV10."}, {"quantity": "reaction energy with all the products on the surface, from the reactants apart", "eV": {"r²SCAN+rVV10": -0.6, "optB88-vdW": -0.76, "rev-vdW-DF2": -0.82, "RPBE": -1.33}, "agreement": "The slab's 3 methods with dispersion agree on the sign, and span 0.22 eV, or 37% of r²SCAN+rVV10's value. RPBE, without dispersion, has the same sign as r²SCAN+rVV10."}, {"quantity": "reaction energy with the by-product in the gas, from the reactants apart", "eV": {"r²SCAN+rVV10": 0.49, "optB88-vdW": 0.53, "rev-vdW-DF2": 0.11, "RPBE": -1.99}, "agreement": "The slab's 3 methods with dispersion agree on the sign, and span 0.42 eV, or 86% of r²SCAN+rVV10's value. RPBE, without dispersion, has the opposite sign to r²SCAN+rVV10."}, {"quantity": "desorption energy of the by-product, which includes the surface's relaxation afterwards, with no barrier searched for", "eV": {"r²SCAN+rVV10": 1.09, "optB88-vdW": 1.28, "rev-vdW-DF2": 0.93, "RPBE": -0.65}, "agreement": "The slab's 3 methods with dispersion agree on the sign, and span 0.35 eV, or 32% of r²SCAN+rVV10's value. RPBE, without dispersion, has the opposite sign to r²SCAN+rVV10."}], "states": [{"state": "the path's start", "is": "a minimum", "energy_eV": 0.04, "lengths_Å": {"H174–O114": 2.28, "H173–H174": 0.77, "H173–Cu82": 3.57, "O114–Cu82": 1.98, "O114–Cu99": 3.46, "O117–Cu89": 3.28, "O117–Cu93": 3.11, "O117–Cu94": 1.97}}, {"state": "the saddle", "is": "a saddle", "energy_eV": 0.43, "lengths_Å": {"H174–O114": 1.22, "H173–H174": 1.04, "H173–Cu82": 3.17, "O114–Cu82": 2.24, "O114–Cu99": 3.7, "O117–Cu89": 3.23, "O117–Cu93": 2.89, "O117–Cu94": 2.02}, "angles_deg": {"H173–H174–O114": 167, "Cu82–O114–H174": 90, "Cu99–O114–H174": 103}, "imaginary_wavenumber_per_cm": 1068, "bonded_neighbours_Å": {"Cu82": "9 Cu at 2.50 to 2.59", "Cu89": "9 Cu at 2.47 to 2.54", "Cu93": "9 Cu at 2.47 to 2.54", "Cu94": "O117 2.02, 9 Cu at 2.52 to 2.57", "Cu99": "9 Cu at 2.47 to 2.54", "O114": "H174 1.22, C113 1.31", "O117": "C116 1.26, Cu94 2.02", "H173": "Cu83 1.62", "H174": "O114 1.22"}, "bader_charges_e": {"Cu82": 0.13, "Cu89": -0.03, "Cu93": 0.03, "Cu94": 0.2, "Cu99": -0.03, "O114": -1.19, "O117": -1.23, "H173": -0.33, "H174": 0.44}, "work_function_eV": 3.39, "dipole_e_Å": 1.3, "other_bonds_since_the_reactants": "Cu83–H173 formed"}, {"state": "the path's end", "is": "a minimum", "energy_eV": -0.6, "lengths_Å": {"H174–O114": 1.03, "H173–H174": 3.1, "H173–Cu82": 3.94, "O114–Cu82": 4.38, "O114–Cu99": 5.82, "O117–Cu89": 5.78, "O117–Cu93": 5.0, "O117–Cu94": 4.29}, "bonded_neighbours_Å": {"Cu82": "9 Cu at 2.49 to 2.52", "Cu89": "9 Cu at 2.47 to 2.52", "Cu93": "9 Cu at 2.48 to 2.52", "Cu94": "9 Cu at 2.49 to 2.52", "Cu99": "9 Cu at 2.48 to 2.53", "O114": "H174 1.03, C113 1.32", "O117": "C116 1.26", "H173": "Cu83 1.72, Cu86 1.73, Cu103 1.74", "H174": "O114 1.03"}, "bader_charges_e": {"Cu82": -0.03, "Cu89": -0.02, "Cu93": -0.02, "Cu94": -0.03, "Cu99": -0.03, "O114": -1.21, "O117": -1.21, "H173": -0.31, "H174": 0.65}, "work_function_eV": 3.74, "dipole_e_Å": 1.0, "other_bonds_since_the_reactants": "Cu83–H173, Cu86–H173 and Cu103–H173 formed, and Cu86–O146 parted"}, {"state": "the surface after the step", "is": "a minimum", "lengths_Å": {"H173–Cu82": 3.95}, "bonded_neighbours_Å": {"Cu82": "9 Cu at 2.49 to 2.52", "Cu89": "9 Cu at 2.47 to 2.53", "Cu93": "9 Cu at 2.48 to 2.52", "Cu94": "9 Cu at 2.49 to 2.52", "Cu99": "9 Cu at 2.48 to 2.53", "H173": "Cu83 1.73, Cu103 1.73, Cu86 1.73"}, "bader_charges_e": {"Cu82": -0.04, "Cu89": -0.03, "Cu93": -0.04, "Cu94": -0.04, "Cu99": -0.03, "H173": -0.32}, "work_function_eV": 3.9, "dipole_e_Å": 0.86, "other_bonds_since_the_reactants": "Cu83–H173, Cu86–H173 and Cu103–H173 formed, and Cu86–O146 and Cu103–O149 parted"}, {"state": "the leaving gas", "is": "a molecule of C₁₁H₂₀O₂", "lengths_Å": {"H174–O114": 1.03}, "bonded_neighbours_Å": {"O114": "H174 1.03, C113 1.32", "O117": "C116 1.25", "H174": "O114 1.03"}, "bader_charges_e": {"O114": -1.2, "O117": -1.2, "H174": 0.65}, "homo_lumo_gap_eV": {"r²SCAN+rVV10": 4.04}}], "vibrations_at_its_top": {"method": "r²SCAN+rVV10, harmonic, with imaginary wavenumbers written as negative", "moving_atoms": "C11H21O2", "zero_point_energy_less_the_reactants_eV": 0.06, "wavenumbers_per_cm": [3198, 3102, 3099, 3097, 3092, 3088, 3087, 3084, 3082, 3062, 3059, 3054, 3053, 3015, 3012, 2986, 2985, 2972, 2970, 1599, 1581, 1521, 1501, 1495, 1492, 1490, 1479, 1478, 1467, 1465, 1461, 1459, 1455, 1454, 1450, 1410, 1409, 1378, 1377, 1372, 1371, 1335, 1283, 1255, 1229, 1226, 1208, 1206, 1190, 1163, 1133, 1039, 1036, 1035, 1026, 955, 954, 945, 944, 942, 936, 935, 933, 870, 833, 825, 766, 742, 710, 593, 553, 475, 471, 409, 387, 379, 376, 363, 355, 327, 314, 294, 277, 266, 256, 252, 244, 231, 203, 190, 165, 143, 104, 83, 77, 65, 46, 44, 37, 31, 24, -1087]}, "positions_Å": {"the saddle": "Cu82 -1.45 5.06 12.21; Cu83 -1.45 2.47 12.20; Cu89 -5.85 5.03 12.11; Cu93 -5.85 2.49 12.11; Cu94 -3.67 3.78 12.22; Cu99 -3.65 6.30 12.13; C109 0.31 6.30 15.50; C110 -1.09 6.20 16.08; C111 -1.80 7.55 15.94; C112 -0.97 5.83 17.57; C113 -1.91 5.11 15.37; O114 -1.31 4.51 14.37; C115 -3.18 4.83 15.82; C116 -4.14 3.94 15.27; O117 -4.02 3.36 14.17; C118 -5.43 3.71 16.07; C119 -5.12 3.39 17.54; C120 -6.24 2.56 15.47; C121 -6.26 5.01 15.98; H122 0.86 5.35 15.55; H123 0.88 7.06 16.04; H124 0.28 6.61 14.44; H125 -2.79 7.54 16.39; H126 -1.91 7.82 14.88; H127 -1.21 8.33 16.43; H128 -0.50 4.85 17.70; H129 -1.94 5.81 18.07; H130 -0.35 6.57 18.08; H131 -3.48 5.36 16.71; H132 -4.61 4.20 18.05; H133 -6.06 3.19 18.07; H134 -4.49 2.49 17.61; H135 -7.13 2.39 16.07; H136 -6.56 2.79 14.45; H137 -5.66 1.64 15.43; H138 -7.22 4.87 16.49; H139 -6.48 5.26 14.94; H140 -5.75 5.85 16.44; H173 -1.41 2.34 13.82; H174 -1.49 3.34 14.08", "the surface after the step": "Cu82 -1.46 5.02 12.13; Cu83 -1.48 2.52 12.20; Cu86 0.69 1.31 12.15; Cu89 -5.82 4.99 12.14; Cu93 -5.83 2.50 12.14; Cu94 -3.65 3.75 12.13; Cu99 -3.63 6.25 12.14; Cu103 -1.50 0.04 12.15; H173 -0.74 1.26 13.12"}}], "rates": {"about": "Rates are by transition-state theory, from each named method's energies on r²SCAN+rVV10's structures, with a value for each temperature. The spread is the range of the methods' logarithms. rev-vdW-DF2 and optB88-vdW are close kin, so their agreement shows little. Gases are ideal, with their translation, rigid rotation, symmetry number and spin. Calculated vibrations are r²SCAN+rVV10's harmonic ones, of the whole molecule and of the surface's light atoms that it engages. A small imaginary one counts as real, and any under 50 cm⁻¹ is raised to that. Every site is taken to cover 0.2 nm², to match the calculated one, to ignore its neighbours and to trap each molecule that strikes it while it's empty. Desorption follows from that by detailed balance. “At once” marks a constant over kT/h, about 10¹³ s⁻¹, where this theory fails and no spread is given. A reaction's rate is how fast an unreacted site is converted for good, if that were its only reaction. A layer's group that leaves as a molecule counts as lost only once it's in the gas. The rate includes the wait for a molecule, so it can't exceed the collisions, and methods that all reach that limit may still differ on the barrier. Tunnelling, other conformers and a weakly bound molecule's free gliding are left out, so the spread isn't the whole error. These are single steps on an ideal face, and not rates of growth.", "celsius": [150, 250, 350, 450], "gas_pressure_Pa": 10, "log10_collisions_with_a_site_per_second": [5.3, 5.2, 5.2, 5.1], "the_whole_molecule": {"vibrations": "calculated", "entropy_of_adsorption_J_per_mol_K_at_250_C_and_1_bar": -83, "desorption": {"log10_rate_constant_per_second": {"r²SCAN+rVV10": ["at once", "at once", "at once", "at once"], "rev-vdW-DF2": ["at once", "at once", "at once", "at once"], "optB88-vdW": ["at once", "at once", "at once", "at once"]}}, "log10_share_of_sites_taken_if_it_did_not_react": {"r²SCAN+rVV10": [-8.7, -8.7, -8.6, -8.5], "rev-vdW-DF2": [-9.3, -9.2, -9.0, -8.9], "optB88-vdW": [-9.2, -9.0, -8.9, -8.8], "spread": [0.6, 0.5, 0.4, 0.4]}}, "reactions": [{"equation": "C₁₁H₁₉O₂* + H₂ → Hthd + H*", "vibrations": "calculated", "over_its_transition_state_from_the_bound_molecule": {"log10_prefactor_per_second_at_250_C": 11.2, "arrhenius_activation_energy_eV_at_250_C": {"r²SCAN+rVV10": 0.4, "rev-vdW-DF2": 0.28, "optB88-vdW": 0.33}, "log10_rate_constant_per_second": {"r²SCAN+rVV10": [6.5, 7.4, 8.0, 8.5], "rev-vdW-DF2": [7.9, 8.6, 9.0, 9.3], "optB88-vdW": [7.4, 8.1, 8.6, 9.0], "spread": [1.4, 1.2, 1.0, 0.8]}}, "log10_reverse_rate_constant_per_second": {"r²SCAN+rVV10": [2.0, 4.1, 5.5, 6.5], "rev-vdW-DF2": [0.2, 2.6, 4.3, 5.5], "optB88-vdW": [0.4, 2.8, 4.5, 5.7], "spread": [1.8, 1.5, 1.2, 1.0]}, "desorption_of_its_by_product": {"log10_prefactor_per_second_at_250_C": 17.1, "arrhenius_activation_energy_eV_at_250_C": {"r²SCAN+rVV10": 1.03, "rev-vdW-DF2": 0.87, "optB88-vdW": 1.23}, "log10_rate_constant_per_second": {"r²SCAN+rVV10": [4.7, 7.1, 8.7, 9.8], "rev-vdW-DF2": [6.7, 8.7, 10.0, 10.9], "optB88-vdW": [2.4, 5.2, 7.1, 8.4], "spread": [4.3, 3.5, 2.9, 2.5]}}, "log10_chance_that_a_colliding_molecule_reacts_before_it_leaves": {"r²SCAN+rVV10": [-7.5, -6.5, -5.8, -5.2], "rev-vdW-DF2": [-6.7, -5.8, -5.2, -4.7], "optB88-vdW": [-7.1, -6.1, -5.5, -5.0], "spread": [0.8, 0.7, 0.6, 0.5]}, "log10_rate_per_site_per_second": {"r²SCAN+rVV10": [-2.2, -1.3, -0.6, -0.1], "rev-vdW-DF2": [-1.4, -0.6, 0.0, 0.4], "optB88-vdW": [-1.9, -0.9, -0.3, 0.1], "spread": [0.8, 0.7, 0.6, 0.5]}}]}, "run_times": ["r²SCAN+rVV10 relaxation, with the learned potential PET-MAD choosing the steps, 5 runs (141 to 174 atoms): 318 to 780 s each on 16 vCPUs (AMD EPYC, Intel Xeon).", "r²SCAN+rVV10 single point, with a search for lower electronic states, 8 runs (141 to 174 atoms): 989 to 2,410 s each on 16 vCPUs (AMD EPYC, Intel Xeon).", "r²SCAN+rVV10 relaxation of a molecule in the DFT code, with the learned potential PET-MAD choosing the steps (2 atoms): 13 s on 8 vCPUs (AMD EPYC).", "r²SCAN+rVV10 single point of a molecule in the DFT code, with a search for lower electronic states (2 atoms): 18 s on 8 vCPUs (AMD EPYC).", "search for the step's paths with the learned potential PET-MAD and D3(BJ) (174 atoms): 3,326 s on 32 vCPUs (AMD EPYC).", "r²SCAN+rVV10 search for saddles and their ends in the DFT code, with the learned potential PET-MAD choosing the steps (174 atoms): 6,001 s on 16 vCPUs (AMD EPYC).", "r²SCAN+rVV10 relaxation of a molecule in the DFT code, with the learned potential PET-MAD choosing the steps (33 atoms): 36 s on 16 vCPUs (AMD EPYC).", "r²SCAN+rVV10 single point of a molecule in the DFT code, with a search for lower electronic states (33 atoms): 30 s on 16 vCPUs (AMD EPYC).", "anneals by molecular dynamics, and relaxations with a learned potential, and not DFT (141 atoms): 56 s on one shared H100.", "rev-vdW-DF2 single point of a molecule in the DFT code, with a search for lower electronic states (2 atoms): 10 s on 8 vCPUs (AMD EPYC).", "optB88-vdW single point of a molecule in the DFT code, with a search for lower electronic states (2 atoms): 10 s on 8 vCPUs (AMD EPYC).", "RPBE single point of a molecule in the DFT code, with a search for lower electronic states (2 atoms): 6 s on 8 vCPUs (AMD EPYC).", "rev-vdW-DF2 single point of a molecule in the DFT code, with a search for lower electronic states (33 atoms): 68 s on 16 vCPUs (Intel Xeon).", "optB88-vdW single point of a molecule in the DFT code, with a search for lower electronic states (33 atoms): 84 s on 16 vCPUs (Intel Xeon).", "RPBE single point of a molecule in the DFT code, with a search for lower electronic states (33 atoms): 14 s on 16 vCPUs (AMD EPYC).", "rev-vdW-DF2 single point, with a search for lower electronic states (172 atoms): 1,315 s on 16 vCPUs (Intel Xeon).", "optB88-vdW single point, with a search for lower electronic states (172 atoms): 644 s on 16 vCPUs (AMD EPYC).", "RPBE single point, with a search for lower electronic states (172 atoms): 2,066 s on 16 vCPUs (Intel Xeon).", "rev-vdW-DF2 single points on 4 structures in the DFT code, with a search for lower electronic states (174 atoms): 2,279 s on 16 vCPUs (AMD EPYC).", "optB88-vdW single points on 4 structures in the DFT code, with a search for lower electronic states (174 atoms): 2,319 s on 16 vCPUs (AMD EPYC).", "RPBE single points on 4 structures in the DFT code, with a search for lower electronic states (174 atoms): 7,208 s on 16 vCPUs (Intel Xeon).", "r²SCAN+rVV10 force constants by finite differences in the DFT code, 12 runs (33 to 174 atoms): 321 to 11,510 s each on 16 vCPUs (AMD EPYC, Intel Xeon).", "r²SCAN+rVV10 force constants by finite differences in the DFT code (2 atoms): 25 s on 8 vCPUs (AMD EPYC)."]}